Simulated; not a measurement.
{"title": "CH₃F breaking the last Si–N back bond of (*N)SiF₃, on amorphous Si₃N₄ with 4.3 F and 4.3 NH per nm² (after 2 HF), at site 1", "sort": "cleavage of the last back bond", "process": "chemical etching, by neutral molecules or atoms in a vacuum, with no ions, light or solvent", "equation": "(*N)SiF₃ + CH₃F(g) → *N(CH₃) + SiF₄(g)", "notation": "A star marks an atom that is bound to the rest of the solid, a dot a dangling bond, and (g) one molecule or atom in the gas.", "surface": "amorphous Si₃N₄ with 4.3 F and 4.3 NH per nm². The surface had already been through (*N)₃SiF + HF(g) → (*N)₂SiF₂ + *NH. Then came (*N)₂SiF₂ + HF(g) → (*N)SiF₃ + *NH. Each earlier step gave the lowest such product that a search found, whatever its barrier. The values are those of this slab's site 1 alone, and a glass's other sites can differ widely, even with the same formula.", "molecules": ["CH₃F, fluoromethane"], "series": [{"series": "A molecule breaks one of a surface atom's bonds (the proton's relay: none; the surface: amorphous Si₃N₄ with 4.3 F and 4.3 NH per nm²; the site: 1; the bond: to *N (a back bond); the atom's end groups: F₃; the atom's bonds to the solid: 1; the earlier steps: 2 × HF)", "what_changes": "the etchant", "here": "CH₃F"}, {"series": "A molecule breaks one of a surface atom's bonds (the etchant: CH₃F; the proton's relay: none; the atom's end groups: F₃; the atom's bonds to the solid: 1; the earlier steps: 2 × HF; the kind of bond: one to the solid)", "what_changes": "the surface and its site", "here": "amorphous Si₃N₄ with 4.3 F and 4.3 NH per nm²; site 1; (*N)SiF₃; bond to *N (a back bond)"}, {"series": "A molecule breaks one of a surface atom's bonds (the etchant: CH₃F; the proton's relay: none; the surface: amorphous Si₃N₄ with 4.3 F and 4.3 NH per nm²; the site: 1; the atom's end groups at first: F; the kind of bond: one to the solid; the earlier steps' gas: HF)", "what_changes": "the number of earlier steps on that atom", "here": "2, (*N)SiF₃, bond to *N (a back bond)"}], "method": {"slab": "The slab was cut from a glass that learned NEP potentials quenched from the melt, and that r²SCAN+rVV10 relaxed to zero stress. Its lower part is held, and the cut bonds there are capped with H. The learned PET-MAD-S 1.6 annealed both the glass and the slab's top, and r²SCAN+rVV10 then chose among several forms. For this record DFT relaxed all but the 39 held atoms of the slab's 99 (Si₃₁N₄₁H₂₀F₇), in a periodic cell of 10.73 by 10.87 Å at 87° (1.16 nm²) that is 25 Å high. The cell's sides and the held atoms' places were set beforehand, with our DFT code, another plane-wave PAW code.", "dft": "Plane-wave PAW DFT in VASP 6.6.1, with a cutoff of 500 eV, the Γ point alone, Gaussian smearing of 0.01 eV and a dipole correction. Each gas is one molecule in a box, at the same cutoff. The PAW datasets are VASP's C_GW_new, F_GW_new, H_GW, N_GW_new and Si, whose projectors are applied in real space on slabs. Structures were converged on r²SCAN+rVV10's own forces, to 0.03 eV/Å unless a doubt says otherwise, by our optimiser, in which a learned potential only chooses the next point. Each energy is then a single point from a fresh start, with its total moment held at a whole number. Where a closed shell on a slab had orbitals that polarise easily, or a narrow gap, a start with opposed moments was tried too, and a triplet if that won, if the gap was narrow or, in r²SCAN+rVV10, if one atom had filled and empty levels close together. A molecule with a small gap was tried at other total moments. Other methods began from r²SCAN+rVV10's moments, and on a slab kept an open shell's total. The lowest state is given, and that search can miss a lower one. The values in HSE06-D3(BJ), rev-vdW-DF2 and RPBE are such single points on r²SCAN+rVV10's structures, and not those methods' own minima or saddles. RPBE has no dispersion term, so can put a state that dispersion binds, as it does a large adsorbed molecule, far too high. Short launches in RPBE start each run, seed its spins, and print the charges of r²SCAN+rVV10's orbitals, which they then hold still. Their energies and forces, of which VASP can warn, aren't used. HSE06's exact exchange is on VASP's coarser grid (PRECFOCK = Fast), which by an estimate puts about 1% of such cases off by 0.02 to 0.05 eV, or over 10% of a small value.", "search": "Paths were searched with the potential PET-MAD (PET-MAD-S 1.6, learned from r²SCAN without spin), with D3(BJ) added. From 1 choice of reacting atoms it relaxed 96 poses with the bonds half made, tried to climb from 3 of them to saddles, and drove the bonds from 10 other starts, and found 7 paths, repeats included. 4 of the lowest paths were then tried in DFT. The record gives one that runs downhill from the gas if there is one, and otherwise the lowest, preferring those without side reactions. Each saddle has a negative curvature in DFT, and was followed down on both sides. A lower path, or another reaction altogether, may exist. Any barrier between the gas and the path's start wasn't searched for in DFT. Beside those counts, a second search from 23 new starts, with another learned potential, offered DFT one further path. The path that is given came from it. The lowest product was also sought by a second search, from new starts.", "zero_point_terms": "They are harmonic, from the vibrations of 12 atoms at and around the reacting bonds, with all the others held. DFT's are from central differences of 0.03 Å, which soften the turning of an X–H, so that a free H₂'s or HF's reads up to about 200i cm⁻¹. "}, "known_errors": ["Where 17 saddles from the same search were set against experiments, mostly for small molecules on silicon and metals, r²SCAN+rVV10's energy from the gas was off by 0.38 eV on average (70% of their mean size), and too low in 16. Against seven measured activation energies of eliminations from silanes, halodisilanes and germanes in the gas, r²SCAN+rVV10 with zero-point terms was off by 0.18 eV on average (8%), and missed our mark on the changes between like reactions (0.28 eV off, or about 100% of their mean size). On those molecules ωB97M-V (7%) and CCSD(T) (5%) met our marks. The highest step of one atom's removal didn't predict the measured activation energies of eight whole etches of Si and SiO₂, and missed our mark. Three of those, all by halogens or their atoms, had a stage for which no path to a stable product was found, and the other five were off by 0.8 eV on average (about 80%). These checks, and any counts of repeated searches, are from calculations in our DFT code, another code. The quickest 26 of 28 steps that were searched afresh in both codes had the same sort of outcome, though in one a search found only a part of the path. Their r²SCAN+rVV10 barriers and other energies differed by a mean 0.018 eV (under 2%), and by at most 0.05 eV but for two reaction energies (0.13 and 0.28 eV), whose searches probably found different products. The other 2 weren't compared.", "In a random 44 steps with a whole barrier, a harder search from another seed moved that by a mean 0.04 eV (3%), and lowered no highest saddle by over 0.05 eV, but in two it found only a barrier 0.3 or 0.5 eV (5 or 48%) higher. Of eight with a partial or stray path, it lowered one by 1.05 eV (75% of those barriers' mean). Of 11 with no barrier, it gave a saddle in one. ", "Energies are electronic ones, extrapolated to no smearing, with no zero-point, thermal or entropy terms and no spin–orbit coupling. They hold for this slab and coverage, and the slab's size wasn't varied for this case.", "A surface that earlier steps prepared may not be in its lowest form. "], "doubts": ["This is one patch of 1.2 nm² of one glass, whose sites differ from each other and from other patches'. Its top has tetrahedra that share an edge, which may be unusually reactive."], "reacting_bonds": {"mechanism_searched": "The reacting Si atom gains F, and the N atom from which it parts gains CH₃.", "site_and_mechanism": "directly", "bonds_to_form": ["Si71–F104", "N70–C100"], "bonds_to_break": ["F104–C100", "Si71–N70"]}, "outcome": "One saddle was found on the path.", "values": [{"quantity": "barrier", "definition": "The energy of the saddle less that of the adsorbed complex. The path itself starts 0.04 eV above the latter, and no barrier between those two was calculated.", "eV": {"r²SCAN+rVV10": 2.67, "HSE06-D3(BJ)": 2.97, "rev-vdW-DF2": 2.58, "RPBE": 2.96}, "agreement": "The slab's 3 methods with dispersion span 0.39 eV, or 15% of r²SCAN+rVV10's value.", "zero_point_term_to_add_eV": {"r²SCAN+rVV10": -0.05}}, {"quantity": "saddle's energy from the gas", "definition": "The energy of the saddle less that of the reactants apart. It's negative where the saddle lies below the gas's level.", "eV": {"r²SCAN+rVV10": 2.23, "HSE06-D3(BJ)": 2.59, "rev-vdW-DF2": 2.17, "RPBE": 2.97}, "agreement": "The slab's 3 methods with dispersion agree on the sign, and span 0.42 eV, or 19% of r²SCAN+rVV10's value. RPBE, without dispersion, has the same sign as r²SCAN+rVV10.", "zero_point_term_to_add_eV": {"r²SCAN+rVV10": -0.02}}, {"quantity": "reverse barrier", "definition": "The energy of the saddle less that of the path's end.", "eV": {"r²SCAN+rVV10": 3.23, "HSE06-D3(BJ)": 3.49, "rev-vdW-DF2": 3.11, "RPBE": 3.68}, "agreement": "The slab's 3 methods with dispersion span 0.38 eV, or 12% of r²SCAN+rVV10's value.", "zero_point_term_to_add_eV": {"r²SCAN+rVV10": -0.06}}, {"quantity": "adsorption energy", "definition": "The energy of the adsorbed complex less that of the reactants apart. It's negative where the gas binds, before it reacts. Only places near the reacting sites were searched.", "eV": {"r²SCAN+rVV10": -0.44, "HSE06-D3(BJ)": -0.38, "rev-vdW-DF2": -0.41, "RPBE": 0.01}, "agreement": "The slab's 3 methods with dispersion agree on the sign, and span 0.06 eV, or 14% of r²SCAN+rVV10's value.", "zero_point_term_to_add_eV": {"r²SCAN+rVV10": 0.03}}, {"quantity": "reaction energy", "definition": "The energy of the products apart less that of the reactants apart. It's negative where the step releases energy. The surface after was relaxed from this path's end, and may not be in its lowest form.", "eV": {"r²SCAN+rVV10": -0.63, "HSE06-D3(BJ)": -0.56, "rev-vdW-DF2": -0.67, "RPBE": -0.83}, "agreement": "The slab's 3 methods with dispersion agree on the sign, and span 0.11 eV, or 17% of r²SCAN+rVV10's value. RPBE, without dispersion, has the same sign as r²SCAN+rVV10.", "zero_point_term_to_add_eV": {"r²SCAN+rVV10": 0.02}}, {"quantity": "reaction energy before anything leaves", "definition": "The energy of the path's end less that of the reactants apart.", "eV": {"r²SCAN+rVV10": -0.99, "HSE06-D3(BJ)": -0.9, "rev-vdW-DF2": -0.94, "RPBE": -0.7}, "agreement": "The slab's 3 methods with dispersion agree on the sign, and span 0.09 eV, or 9% of r²SCAN+rVV10's value. RPBE, without dispersion, has the same sign as r²SCAN+rVV10.", "zero_point_term_to_add_eV": {"r²SCAN+rVV10": 0.04}}, {"quantity": "desorption energy of what leaves", "definition": "The energy of the products apart less that of the path's end. It includes the surface's relaxation afterwards, and no barrier to it was searched for.", "eV": {"r²SCAN+rVV10": 0.36, "HSE06-D3(BJ)": 0.34, "rev-vdW-DF2": 0.27, "RPBE": -0.13}, "agreement": "The slab's 3 methods with dispersion agree on the sign, and span 0.09 eV, or 25% of r²SCAN+rVV10's value. RPBE, without dispersion, has the opposite sign to r²SCAN+rVV10.", "zero_point_term_to_add_eV": {"r²SCAN+rVV10": -0.02}}], "rate_constants": {"about": "log₁₀ of rates in s⁻¹ over one saddle at one site, by harmonic transition-state theory. Each takes its method's energies, and r²SCAN+rVV10's quantum vibrations of the atoms that the zero-point terms cover, with those under 50 cm⁻¹ raised to that. The spread is that of the methods with dispersion. It isn't the whole error, since tunnelling, other paths, anharmonic motion and the other atoms' entropy are left out. None is given where a barrier is too low for the theory, or from a molecule that the method binds by under 3kT. They haven't been checked against measurements, and aren't rates of growth or etching.", "tables": [{"of": "From the gas over the saddle. It's for a free site and an ideal gas at 1 Torr, and holds while adsorbed molecules mostly desorb again. None is given where they would mostly fill the site.", "rates": [{"celsius": 25, "log10_per_second": {"r²SCAN+rVV10": -36.5, "HSE06-D3(BJ)": -42.6, "rev-vdW-DF2": -35.4, "RPBE": -49.1}, "spread_in_decades": 7.2}, {"celsius": 250, "log10_per_second": {"r²SCAN+rVV10": -20.3, "HSE06-D3(BJ)": -23.8, "rev-vdW-DF2": -19.7, "RPBE": -27.5}, "spread_in_decades": 4.1}, {"celsius": 600, "log10_per_second": {"r²SCAN+rVV10": -11.5, "HSE06-D3(BJ)": -13.5, "rev-vdW-DF2": -11.1, "RPBE": -15.7}, "spread_in_decades": 2.4}]}, {"of": "From the adsorbed complex over the saddle. The molecule can desorb instead, so this doesn't rank gases by how readily they react.", "rates": [{"celsius": 25, "log10_per_second": {"r²SCAN+rVV10": -33.5, "HSE06-D3(BJ)": -38.6, "rev-vdW-DF2": -31.9, "RPBE": null}, "spread_in_decades": 6.7}, {"celsius": 250, "log10_per_second": {"r²SCAN+rVV10": -14.6, "HSE06-D3(BJ)": -17.5, "rev-vdW-DF2": -13.7, "RPBE": null}, "spread_in_decades": 3.8}, {"celsius": 600, "log10_per_second": {"r²SCAN+rVV10": -4.5, "HSE06-D3(BJ)": -6.2, "rev-vdW-DF2": -3.9, "RPBE": null}, "spread_in_decades": 2.3}]}, {"of": "Backwards from the path's end over the saddle. The molecule can desorb instead, so this doesn't rank gases by how readily they react.", "rates": [{"celsius": 25, "log10_per_second": {"r²SCAN+rVV10": -42.6, "HSE06-D3(BJ)": -47.0, "rev-vdW-DF2": -40.6, "RPBE": null}, "spread_in_decades": 6.4}, {"celsius": 250, "log10_per_second": {"r²SCAN+rVV10": -19.6, "HSE06-D3(BJ)": -22.2, "rev-vdW-DF2": -18.5, "RPBE": null}, "spread_in_decades": 3.7}, {"celsius": 600, "log10_per_second": {"r²SCAN+rVV10": -7.4, "HSE06-D3(BJ)": -8.9, "rev-vdW-DF2": -6.7, "RPBE": null}, "spread_in_decades": 2.2}]}]}, "notes": ["Where two minima follow each other on the path, the saddle between them wasn't located. They can differ in conformation or in bonding.", "Si71–N70 parted between intermediate 1 and the path's end, along a rough scan that rose by 0.01 eV at most and stayed below the highest saddle.", "A separate search over sites and conformers found no product of this equation alone that lies more than 0.05 eV below this path's."], "states": {"about": "All of these are r²SCAN+rVV10's, unless a key names another method. An atom's number is its place in the cell, and a bonded neighbour is any atom within about 1.3 times the sum of the covalent radii, which at a saddle can be a mere contact. Energies count from the surface before the step, with any arriving gas far away. An imaginary wavenumber is from DFT's curvature along a direction that the optimiser's model gave, so its size is roughly a lower limit. Stiff vibrations are the harmonic ones above 1300 cm⁻¹, of the atoms around the reacting bonds alone. A slab's gap and edges are those of the whole thin slab at its k-points, surface states and underside included, so they aren't the material's own. Where a molecule has no bound empty level, its LUMO is a state of its box. The dipole is the whole cell's, and is positive where its positive end is on top. Bader's charges are from VASP's smooth valence density, in basins that critic2 found, and in tests lay up to 0.23 e from those of our DFT code (about 6% of Si's, and 10% of H's). ", "in_order": [{"state": "the surface before the step", "is": "a minimum", "lengths_Å": {"Si71–N70": 1.67}, "bonded_neighbours_Å": {"N70": "Si71 1.67, Si69 1.72, Si60 1.77", "Si71": "F95 1.57, F98 1.58, F96 1.58, N70 1.67"}, "bader_charges_e": {"N70": -2.32, "Si71": 3.25}, "gap_eV": {"r²SCAN+rVV10": 4.21, "HSE06-D3(BJ)": 5.08}, "band_edges_from_the_vacuum_eV": {"r²SCAN+rVV10": {"highest_filled": -6.19, "lowest_empty": -1.97}, "HSE06-D3(BJ)": {"highest_filled": -6.86, "lowest_empty": -1.79}}, "dipole_e_Å": -0.58}, {"state": "the arriving gas", "is": "a molecule of CH₃F", "lengths_Å": {"F104–C100": 1.39}, "stiff_vibrations_per_cm": [1467, 1481, 1483, 3018, 3108, 3110], "bonded_neighbours_Å": {"C100": "H103 1.09, H101 1.09, H102 1.09, F104 1.39", "F104": "C100 1.39"}, "bader_charges_e": {"C100": 0.56, "F104": -0.67}, "homo_lumo_gap_eV": {"r²SCAN+rVV10": 8.3, "HSE06-D3(BJ)": 9.04}}, {"state": "the adsorbed complex", "is": "a minimum off the path, the lowest that was found with the gas whole, which may lie at another site", "energy_eV": -0.44, "lengths_Å": {"F104–C100": 1.41, "F104–H88": 2.28, "F104–Si71": 3.12}, "stiff_vibrations_per_cm": [1460, 1476, 1482, 3031, 3132, 3136], "bonded_neighbours_Å": {"Si71": "F95 1.57, F98 1.58, F96 1.59, N70 1.67", "H88": "N67 1.02", "C100": "H103 1.09, H101 1.09, H102 1.09, F104 1.41", "F104": "C100 1.41"}, "bader_charges_e": {"Si71": 3.25, "H88": 0.5, "C100": 0.47, "F104": -0.68, "sum over the atoms from the gas": -0.01}, "gap_eV": {"r²SCAN+rVV10": 4.21, "HSE06-D3(BJ)": 5.07}, "dipole_e_Å": -0.47}, {"state": "the path's start", "is": "a minimum", "energy_eV": -0.4, "lengths_Å": {"Si71–F104": 3.21, "N70–C100": 4.11, "F104–C100": 1.41, "Si71–N70": 1.67}}, {"state": "the saddle", "is": "a saddle", "energy_eV": 2.23, "lengths_Å": {"Si71–F104": 1.75, "N70–C100": 2.49, "F104–C100": 2.1, "Si71–N70": 1.78}, "angles_deg": {"C100–F104–Si71": 97, "N70–Si71–F104": 86, "F104–C100–N70": 62, "Si71–N70–C100": 83}, "imaginary_wavenumber_per_cm": 424, "stiff_vibrations_per_cm": [1414, 1438, 3094, 3279, 3294], "bonded_neighbours_Å": {"N70": "Si69 1.73, Si71 1.78, Si60 1.79", "Si71": "F95 1.60, F98 1.61, F96 1.66, F104 1.75, N70 1.78", "C100": "H101 1.08, H102 1.08, H103 1.08", "F104": "Si71 1.75"}, "bader_charges_e": {"N70": -2.13, "Si71": 3.27, "C100": -0.02, "F104": -0.76}, "gap_eV": {"r²SCAN+rVV10": 0.86, "HSE06-D3(BJ)": 1.78}, "dipole_e_Å": -0.57}, {"state": "intermediate 1", "is": "a minimum", "energy_eV": 0.12, "lengths_Å": {"Si71–F104": 1.62, "N70–C100": 1.53, "F104–C100": 2.94, "Si71–N70": 2.14}}, {"state": "the path's end", "is": "a minimum", "energy_eV": -0.99, "lengths_Å": {"Si71–F104": 1.56, "N70–C100": 1.47, "F104–C100": 4.28, "Si71–N70": 5.01}, "stiff_vibrations_per_cm": [1448, 1490, 1493, 2960, 3043, 3089], "bonded_neighbours_Å": {"N70": "C100 1.47, Si69 1.71, Si60 1.74", "Si71": "F98 1.56, F104 1.56, F95 1.57, F96 1.57", "C100": "H103 1.09, H101 1.09, H102 1.10, N70 1.47", "F104": "Si71 1.56"}, "bader_charges_e": {"N70": -1.94, "Si71": 3.3, "C100": 0.39, "F104": -0.82}, "gap_eV": {"r²SCAN+rVV10": 4.19, "HSE06-D3(BJ)": 5.06}, "dipole_e_Å": -0.34}, {"state": "the surface after the step", "is": "a minimum", "lengths_Å": {"N70–C100": 1.46}, "stiff_vibrations_per_cm": [1449, 1491, 1494, 2959, 3049, 3092], "bonded_neighbours_Å": {"N70": "C100 1.46, Si69 1.71, Si60 1.74", "C100": "H103 1.09, H101 1.09, H102 1.10, N70 1.46"}, "bader_charges_e": {"N70": -1.94, "C100": 0.36}, "gap_eV": {"r²SCAN+rVV10": 4.2, "HSE06-D3(BJ)": 5.06}, "band_edges_from_the_vacuum_eV": {"r²SCAN+rVV10": {"highest_filled": -5.73, "lowest_empty": -1.53}, "HSE06-D3(BJ)": {"highest_filled": -6.4, "lowest_empty": -1.34}}, "dipole_e_Å": -0.28}, {"state": "the leaving gas", "is": "a molecule of SiF₄", "lengths_Å": {"Si71–F104": 1.56}, "bonded_neighbours_Å": {"Si71": "F98 1.56, F96 1.56, F95 1.56, F104 1.56", "F104": "Si71 1.56"}, "bader_charges_e": {"Si71": 3.3, "F104": -0.82}, "homo_lumo_gap_eV": {"r²SCAN+rVV10": 10.5, "HSE06-D3(BJ)": 11.51}}]}, "structures": {"about": "Positions in Å of the reacting groups and the atoms that hold them, with the vacuum along +z. The minima and saddles are r²SCAN+rVV10's. The slab is periodic in its plane, so two bonded atoms may be printed a cell apart.", "the path's start": "Si60 4.49 10.63 12.25; Si69 2.20 9.28 12.90; N70 3.29 10.45 13.54; Si71 3.00 11.21 15.00; F95 3.14 10.26 16.25; F96 1.55 11.83 15.08; F98 3.99 12.42 15.22; C100 6.11 9.30 16.31; H101 7.15 9.00 16.44; H102 5.49 8.43 16.07; H103 5.72 9.81 17.19; F104 6.04 10.19 15.22", "the saddle": "Si60 4.50 10.62 12.26; Si69 2.19 9.29 12.92; N70 3.35 10.35 13.62; Si71 3.08 11.33 15.08; F95 2.44 10.64 16.38; F96 1.60 11.87 14.57; F98 3.67 12.82 15.17; C100 4.30 8.72 15.24; H101 5.34 8.76 15.54; H102 4.06 8.17 14.34; H103 3.55 8.79 16.02; F104 4.65 10.76 15.59", "the path's end": "Si60 4.48 10.64 12.25; Si69 2.20 9.35 12.91; N70 3.26 10.56 13.49; Si71 1.31 14.28 16.22; F95 0.98 13.53 17.55; F96 1.15 13.25 15.05; F98 0.32 15.47 16.06; C100 3.53 10.80 14.91; H101 3.86 11.84 15.04; H102 4.32 10.15 15.32; H103 2.63 10.65 15.50; F104 2.79 14.78 16.30"}, "run_times": ["search for the lowest product with the learned potential PET-MAD and D3(BJ), 3 runs (97 to 104 atoms): 363 to 396 s each on 16 vCPUs (AMD EPYC, Intel Xeon).", "r²SCAN+rVV10 relaxation in VASP, with the learned potential PET-MAD choosing the steps, 2 runs (95 to 97 atoms): 328 to 342 s each on 16 vCPUs (AMD EPYC).", "r²SCAN+rVV10 single point in VASP, after a rough start in RPBE, 16 runs (95 to 104 atoms): 145 to 643 s each on 32 vCPUs (AMD EPYC, Intel Xeon).", "r²SCAN+rVV10 relaxation of a molecule in VASP, with the learned potential PET-MAD choosing the steps, 4 runs (2 to 5 atoms): 112 to 391 s each on 8 vCPUs (AMD EPYC).", "r²SCAN+rVV10 single point of a molecule in VASP, after a rough start in RPBE, 4 runs (2 to 5 atoms): 82 to 126 s each on 8 vCPUs (AMD EPYC).", "r²SCAN+rVV10 relaxation in VASP, with the learned potential PET-MAD choosing the steps, 10 runs (97 to 104 atoms): 210 to 525 s each on 32 vCPUs (AMD EPYC, Intel Xeon).", "relaxations with the learned potential PET-MAD and D3(BJ) (99 atoms): 523 s on 8 vCPUs (AMD EPYC).", "search for the step's paths with the learned potential PET-MAD and D3(BJ) (104 atoms): 4,892 s on 16 vCPUs (Intel Xeon).", "starts for a second search with the learned potential PET-MAD and D3(BJ) (104 atoms): 525 s on 8 vCPUs (AMD EPYC).", "searches for saddles and their ends with a learned potential, and not DFT (104 atoms): 80 s on one shared H100.", "single points on a second search's paths with the learned potential PET-MAD and D3(BJ) (104 atoms): 111 s on 4 vCPUs (Intel Xeon).", "r²SCAN+rVV10 search for saddles and their ends in VASP, with the learned potential PET-MAD choosing the steps (104 atoms): 14,912 s on 32 vCPUs (AMD EPYC).", "first guesses at the step's saddles with the learned potential PET-MAD and D3(BJ) (104 atoms): 629 s on 16 vCPUs (AMD EPYC).", "relaxations with a learned potential, and not DFT (99 atoms): 22 s on one shared H100.", "checks of the proposed structures with the learned potential PET-MAD and D3(BJ) (104 atoms): 60 s on 8 vCPUs (AMD EPYC).", "rev-vdW-DF2 single point of a molecule in VASP, after a rough start in RPBE, 2 runs (5 atoms): 32 to 35 s each on 8 vCPUs (AMD EPYC).", "RPBE single point of a molecule in VASP, after a rough start in RPBE, 2 runs (5 atoms): 15 to 16 s each on 8 vCPUs (AMD EPYC).", "HSE06-D3(BJ) single point of a molecule in VASP, after a rough start in RPBE, 2 runs (5 atoms): 27 to 29 s each on 8 vCPUs (AMD EPYC).", "rev-vdW-DF2 single point in VASP, after a rough start in RPBE, 5 runs (99 to 104 atoms): 125 to 413 s each on 16 vCPUs (AMD EPYC).", "RPBE single point in VASP, after a rough start in RPBE, 5 runs (99 to 104 atoms): 106 to 327 s each on 16 vCPUs (AMD EPYC, Intel Xeon).", "HSE06-D3(BJ) single point in VASP, after a rough start in RPBE, 5 runs (99 to 104 atoms): 197 to 859 s each on 32 vCPUs (AMD EPYC, Intel Xeon).", "r²SCAN+rVV10 force constants by finite differences in VASP, 5 runs (99 to 104 atoms): 1,812 to 5,037 s each on 32 vCPUs (AMD EPYC, Intel Xeon).", "r²SCAN+rVV10 force constants by finite differences in VASP, 2 runs (5 atoms): 581 to 644 s each on 8 vCPUs (AMD EPYC)."]}